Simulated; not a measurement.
{"formula": "FeO", "space_group": "C2/m", "property": "altermagnetism and spin splitting", "method": {"name": "r²SCAN+U (U = 2.5 eV on Fe)", "program": "dft", "known_error": "Its classing of a given order agreed with a second analysis for all 137 antiferromagnets in our tests, so it is as sure as the calculated order and structure."}, "notes": ["In the calculated order, spins are opposed in all of the Fe–Fe pairs at 3.02 Å and in none at 3.06 Å. The real crystal's pattern can be another.", "The remaining notes are on the crystal's structure and ground state.", "A real form can lie above another if it is made at high pressure or temperature. DFT can also misrank two forms, as r²SCAN puts rutile above anatase, and hcp Co above bcc.", "In our tests on oxides, the gap in r²SCAN with a U missed measured ones by 0.5 eV on average, and was about as often too wide as too narrow.", "r²SCAN+U can choose the wrong magnetic order, or give one to a crystal that really has none.", "With a U, an order of the d orbitals can distort a crystal far more than it really does."], "caution": "The crystal's structure or ground state is in some doubt; see the notes after the results.", "structure": {"cell": {"a": 5.113, "b": 3.202, "c": 3.185, "beta": 127.23}, "sites": [["Fe", "2a", 0, 0, 0], ["O", "2d", 0, 0.5, 0.5]], "relaxed_in": "r²SCAN+U (U = 2.5 eV on Fe)", "starting_structure": "a measured one from the Crystallography Open Database"}, "values": {"is_altermagnet": false, "largest_spin_moment_within_a_sphere_μB": 3.37}, "measured": ["Measured on FeO (Fm-3m): ordered moment 4.03 μB (for Fe, for the composition Fe₀.₉₉O, at 8 K, by neutron diffraction, on a powder)."], "ground_state": {"method": "r²SCAN+U", "program": "dft", "energy_above_hull_meV_per_atom": 28, "magnetic_order": "antiferromagnetic"}, "notes_on_the_results": {"notes": ["It isn't an altermagnet, since a translation takes one spin's atoms to the other's, which makes the two spins' bands the same at every k-point. None of the orders that were searched is one.", "The remaining notes are on the crystal's structure and ground state.", "The crystal's structure is within 0.1 Å of space group I4/mmm.", "The crystal's relaxation began in space group R-3m with 2 atoms in the primitive cell, and didn't keep that symmetry.", "Another structure of this formula, one from the Materials Project in space group C2/c, lies 10 meV per atom below the crystal.", "The lowest calculated mixture of competing phases rests on the fitted energy of Fe, with which that metal's compounds are usually off by 0.1 eV for each of its atoms, and seldom by over 0.3. Alloys and other metal-rich compounds of Fe are left out in r²SCAN+U, and one of them might lower the mixture."]}}